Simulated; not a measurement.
{"material": "amorphous SiO₂/largely crystalline HfO₂ with an oxide layer of 50% Gd and 50% Tm", "family": "dipole layers between amorphous silica and largely crystalline hafnia", "design": {"dopant": "Tm", "codopant": "Gd", "share": 50}, "added_cations_1e14_per_cm2": {"Gd": 3.63, "Tm": 3.63}, "method": "Learned potentials made this structure. NEP89 quenched the two films, and PET-MAD relaxed them, and then, with every mass set to 25 u, melted the middle of the stack at 5000 K, held it at 3200 K for 4.5 ps, cooled it to 1400 K in 9 ps and then to 100 K, and relaxed it. r²SCAN in VASP at 420 eV (PAW, Γ point, dipole correction) then relaxed it for up to 12 steps, towards 0.12 eV/Å. Atoms tagged 0 stayed where the potentials put them, and those tagged 2 moved as one body. A threshold shift is the vacuum step of a blank, which is the same stack with a layer of HfO₂, less this stack's. The learned potential is poor for open 4f shells, so it melted Y in place of Gd, and only the DFT relaxation tells the two apart. There Gd is trivalent, with its 4f electrons held in the core, so their levels are left out of the gap. The learned potential is poor for open 4f shells, so it melted Lu in place of Tm, and only the DFT relaxation tells the two apart. There Tm is trivalent, with its 4f electrons held in the core, so their levels are left out of the gap. Our DFT code has no PAW file of Eu, Gd or Yb with 4f in the core, so VASP calculated these cells. The undoped ones are our DFT code's.", "check_against_measurements": "This method missed its check: for six elements, differences between mean shifts were 0.32 V off, where 0.25 was allowed and predicting no change gives 0.44. That supports a large change's direction, and not its size. The other quantities are unchecked. Measured with Gd alone, in other stacks: about −0.35 V from a cap of unknown dose, though +0.11 V without the gate's silicon overlayer (Caraveo-Frescas et al., Applied Physics Letters, 2012). No measured shift was compared for Tm.", "limits": "There is no silicon channel, gate metal or fixed charge, and the layer was put at the interface by hand. The potentials have no explicit long-range electrostatics. PET-MAD's energies favour large dipoles more than r²SCAN's do, so it probably exaggerates differences between layers. The slab's free faces can set its gap. The melt's height is fixed by an assumed volume for each oxide, which the added thickness mostly repeats.", "note": "This is one small glass. Its step scatters from glass to glass by 0.6 to 1.2 V, depending on the layer, so only the mean of many is a prediction. A state's shares are of its weight inside VASP's PAW spheres, and another division would give other shares.", "caution": "Some of these results are doubtful; see the notes after them.", "zero_of_the_shifts": "The blank only adds HfO₂ to HfO₂, which should shift nothing, yet its vacuum step lies 0.26 ± 0.05 V from that of the stack with no layer, for an unknown cause. So the zero of these shifts is unsure by about that much, and those from the blank were mostly more negative than the measured ones.", "threshold_shift_of_all_cells_V": {"mean": -0.281, "standard_error": 0.082, "cells": 128, "mean_from_the_stack_with_no_layer": -0.016}, "r2SCAN": {"vacuum_step_hafnia_less_silica_eV": 0.091, "slab_gap_eV": 3.826, "highest_filled_state_shares": {"Si": 0.0, "O": 0.92, "Hf": 0.08, "Gd": 0.0, "Tm": 0.0}, "lowest_empty_state_shares": {"Si": 0.33, "O": 0.45, "Hf": 0.05, "Gd": 0.06, "Tm": 0.11}, "threshold_shift_V": -2.004, "largest_force_left_eV_per_angstrom": 0.066, "dopants": {"Gd": {"effective_coordination_number": 5.07, "oxygen_bond_angstrom": 2.305, "share_of_its_oxygens_on_Si": 0.44, "share_of_its_oxygens_on_Hf": 0.61}, "Tm": {"effective_coordination_number": 5.07, "oxygen_bond_angstrom": 2.183, "share_of_its_oxygens_on_Si": 0.55, "share_of_its_oxygens_on_Hf": 0.55}}, "Si_O_Si_bridges": 41, "oxygens_on_one_Si": 14, "O_O_bonds": 0}, "structure_from_the_learned_potentials": {"cell_angstrom": [10.5, 10.5, 29.0], "elements": "Si Si O O O O Si Si O Si Si Si O O Si O O O O O Si Si Si O Si Si O O Si Si O Si O O O O O Si Si O O O O O O O O O O O Si O Si O O O Si O O O Si O O O O O O O O Si Si O O O O O O O O Hf Hf O Hf Hf O O Hf O O Hf Hf O O O Hf O O O O O O O Hf O O Hf Hf Hf Hf O O Hf Hf O O O Hf Hf O O O O O O Hf O O Hf Hf O O O O Hf O O Hf O O O Hf O Hf O Gd O O O Gd O Gd Tm Tm O Gd O O O Tm O O O Tm O", "tags": "01010001011101111101010101100000111011110001101110110101101000011001101012222211222222211221121212121111111222211221222111212212121221111122111111111111111111111111", "positions_angstrom": [[0.085, 1.847, 6.14], [1.022, 8.163, 9.171], [5.733, 1.923, 8.802], [2.902, 2.988, 12.239], [9.48, 2.924, 5.508], [9.494, 8.159, 6.08], [8.336, 3.964, 6.135], [2.927, 9.559, 13.218], [6.788, 7.422, 5.85], [3.028, 2.198, 10.878], [5.924, 1.078, 10.199], [5.651, 6.171, 18.014], [6.843, 3.628, 5.561], [3.74, 6.447, 11.764], [4.398, 7.786, 11.243], [4.486, 1.291, 11.016], [5.928, 8.002, 11.824], [1.017, 9.152, 10.474], [8.656, 5.58, 6.031], [0.146, 5.158, 11.872], [0.212, 9.227, 6.431], [8.616, 1.727, 11.116], [4.4, 2.756, 8.407], [9.854, 0.718, 11.475], [8.275, 7.118, 6.512], [8.774, 7.025, 9.59], [3.612, 9.128, 11.797], [4.267, 8.167, 5.068], [3.259, 9.254, 5.819], [3.869, 7.798, 8.187], [1.657, 8.867, 5.707], [5.261, 3.991, 5.822], [6.701, 1.165, 14.172], [8.467, 5.59, 10.327], [10.083, 9.115, 16.634], [4.216, 2.88, 5.197], [3.081, 4.897, 15.238], [7.637, 10.298, 14.079], [9.536, 4.498, 10.911], [3.466, 3.176, 9.653], [1.594, 2.156, 5.591], [10.28, 0.24, 5.944], [2.362, 7.375, 8.615], [4.617, 7.91, 9.615], [5.52, 6.6, 19.558], [8.092, 7.309, 8.132], [6.388, 10.043, 10.142], [1.818, 1.165, 10.618], [6.942, 1.693, 11.37], [3.715, 9.208, 7.389], [0.869, 0.027, 11.328], [8.258, 8.223, 10.533], [5.203, 6.975, 5.747], [8.859, 3.217, 11.761], [8.313, 3.641, 7.716], [9.052, 0.499, 14.479], [7.06, 9.003, 11.264], [0.012, 2.103, 7.741], [10.391, 7.037, 9.439], [4.516, 6.73, 7.187], [3.172, 1.799, 5.868], [5.078, 5.465, 5.122], [3.427, 1.845, 7.479], [10.136, 3.721, 9.629], [8.524, 1.658, 9.489], [3.462, 0.288, 5.311], [4.916, 3.97, 7.434], [7.66, 9.872, 12.477], [0.362, 0.788, 18.148], [9.313, 2.744, 8.609], [10.319, 5.554, 13.472], [0.502, 9.185, 8.049], [5.136, 7.58, 17.288], [4.362, 4.31, 22.119], [1.886, 2.555, 23.877], [4.695, 6.06, 23.93], [9.945, 2.552, 23.931], [1.886, 6.057, 23.877], [9.624, 2.663, 16.593], [9.136, 6.111, 18.368], [3.252, 9.557, 22.404], [7.135, 9.558, 23.875], [5.84, 7.806, 23.505], [0.588, 4.302, 23.506], [4.362, 0.808, 22.12], [1.835, 7.807, 21.918], [0.588, 7.803, 23.505], [5.678, 6.369, 15.013], [7.204, 5.815, 17.574], [0.591, 0.803, 23.506], [8.503, 9.556, 22.403], [0.581, 9.618, 19.985], [2.443, 5.997, 20.161], [9.615, 0.804, 22.119], [4.218, 9.316, 18.263], [7.085, 7.803, 21.918], [3.118, 9.54, 20.146], [1.886, 9.555, 23.877], [8.292, 9.563, 20.326], [7.136, 6.058, 23.878], [8.327, 0.653, 18.25], [2.561, 8.141, 17.91], [4.117, 2.886, 18.281], [3.754, 0.378, 13.861], [4.477, 2.548, 16.266], [9.589, 9.455, 18.565], [1.528, 4.171, 19.823], [3.251, 6.059, 22.404], [5.838, 0.806, 23.506], [4.694, 9.556, 23.93], [7.133, 2.555, 23.875], [1.761, 7.877, 19.783], [3.215, 0.904, 15.883], [9.946, 6.054, 23.928], [1.835, 4.306, 21.92], [4.932, 3.917, 13.551], [8.502, 2.553, 22.405], [8.502, 6.054, 22.403], [4.692, 2.559, 23.932], [5.663, 2.032, 19.082], [3.058, 2.651, 20.171], [5.84, 9.562, 19.413], [9.612, 4.302, 22.12], [8.29, 2.383, 20.211], [3.252, 2.558, 22.403], [7.085, 0.805, 21.919], [3.163, 0.872, 18.093], [5.837, 4.307, 23.507], [9.567, 2.358, 18.656], [7.082, 4.308, 21.921], [8.148, 8.046, 18.218], [1.835, 0.808, 21.919], [9.613, 7.805, 22.116], [7.04, 7.866, 19.898], [7.155, 4.261, 15.317], [0.092, 7.422, 18.834], [7.014, 0.82, 19.795], [10.179, 4.41, 18.827], [4.364, 7.808, 22.117], [9.945, 9.554, 23.93], [1.768, 0.772, 19.728], [4.842, 4.805, 17.635], [5.093, 4.487, 15.456], [9.989, 6.094, 16.461], [1.075, 4.172, 16.045], [2.234, 3.826, 17.992], [1.661, 2.113, 15.56], [9.001, 6.44, 13.56], [1.232, 7.87, 16.0], [10.155, 4.101, 14.223], [7.869, 6.461, 15.354], [2.987, 5.034, 13.09], [5.066, 1.939, 13.092], [3.122, 8.332, 14.252], [8.478, 2.786, 14.735], [4.656, 10.02, 16.473], [1.429, 10.138, 12.813], [8.351, 6.292, 20.253], [5.092, 8.341, 15.213], [7.121, 8.974, 14.858], [0.525, 2.36, 20.082], [1.182, 6.197, 14.054], [0.09, 0.623, 15.968], [1.847, 9.974, 15.742]]}, "structure_after_r2SCAN": {"cell_angstrom": [10.5, 10.5, 29.0], "elements": "Si Si O O O O Si Si O Si Si Si O O Si O O O O O Si Si Si O Si Si O O Si Si O Si O O O O O Si Si O O O O O O O O O O O Si O Si O O O Si O O O Si O O O O O O O O Si Si O O O O O O O O Hf Hf O Hf Hf O O Hf O O Hf Hf O O O Hf O O O O O O O Hf O O Hf Hf Hf Hf O O Hf Hf O O O Hf Hf O O O O O O Hf O O Hf Hf O O O O Hf O O Hf O O O Hf O Hf O Gd O O O Gd O Gd Tm Tm O Gd O O O Tm O O O Tm O", "tags": "01010001011101111101010101100000111011110001101110110101101000011001101012222211222222211221121212121111111222211221222111212212121221111122111111111111111111111111", "positions_angstrom": [[0.085, 1.847, 6.14], [1.038, 8.177, 9.184], [5.733, 1.923, 8.802], [3.047, 3.015, 12.273], [9.48, 2.924, 5.508], [9.494, 8.159, 6.08], [8.336, 3.964, 6.135], [3.082, 9.616, 13.245], [6.788, 7.422, 5.85], [3.111, 2.208, 10.919], [5.977, 1.099, 10.2], [6.004, 6.27, 18.059], [6.843, 3.628, 5.561], [3.885, 6.467, 11.725], [4.499, 7.834, 11.229], [4.559, 1.304, 11.036], [6.034, 8.053, 11.796], [1.069, 9.164, 10.486], [8.656, 5.58, 6.031], [0.237, 5.155, 11.817], [0.212, 9.227, 6.431], [8.685, 1.723, 11.136], [4.4, 2.756, 8.407], [9.952, 0.738, 11.477], [8.275, 7.118, 6.512], [8.806, 7.027, 9.585], [3.717, 9.166, 11.798], [4.267, 8.167, 5.068], [3.259, 9.254, 5.819], [3.869, 7.798, 8.187], [1.657, 8.867, 5.707], [5.261, 3.991, 5.822], [6.892, 1.208, 14.148], [8.5, 5.603, 10.339], [10.383, 9.228, 16.666], [4.216, 2.88, 5.197], [3.305, 5.049, 15.292], [7.839, 10.357, 14.057], [9.582, 4.509, 10.914], [3.497, 3.181, 9.667], [1.594, 2.156, 5.591], [10.28, 0.24, 5.944], [2.362, 7.375, 8.615], [4.65, 7.957, 9.59], [5.906, 6.702, 19.608], [8.092, 7.309, 8.132], [6.477, 10.078, 10.131], [1.903, 1.178, 10.648], [6.993, 1.734, 11.366], [3.715, 9.208, 7.389], [0.961, 0.038, 11.359], [8.347, 8.262, 10.504], [5.203, 6.975, 5.747], [8.928, 3.22, 11.776], [8.313, 3.641, 7.716], [9.262, 0.52, 14.474], [7.169, 9.052, 11.248], [0.012, 2.103, 7.741], [10.418, 7.036, 9.414], [4.516, 6.73, 7.187], [3.172, 1.799, 5.868], [5.078, 5.465, 5.122], [3.427, 1.845, 7.479], [10.136, 3.728, 9.612], [8.56, 1.646, 9.505], [3.462, 0.288, 5.311], [4.916, 3.97, 7.434], [7.802, 9.934, 12.441], [0.716, 0.907, 18.168], [9.313, 2.744, 8.609], [10.515, 5.567, 13.431], [0.502, 9.185, 8.049], [5.507, 7.697, 17.343], [4.753, 4.454, 22.119], [2.276, 2.699, 23.877], [5.085, 6.204, 23.931], [10.335, 2.697, 23.932], [2.277, 6.201, 23.878], [9.889, 2.742, 16.613], [9.495, 6.24, 18.387], [3.642, 9.701, 22.404], [7.525, 9.702, 23.876], [6.23, 7.95, 23.506], [0.979, 4.446, 23.507], [4.753, 0.952, 22.12], [2.225, 7.952, 21.918], [0.978, 7.948, 23.505], [5.876, 6.452, 15.057], [7.563, 5.909, 17.632], [0.981, 0.947, 23.507], [8.893, 9.7, 22.404], [0.953, 9.738, 20.002], [2.786, 6.133, 20.153], [10.005, 0.948, 22.119], [4.596, 9.456, 18.305], [7.476, 7.947, 21.918], [3.491, 9.677, 20.163], [2.276, 9.699, 23.877], [8.672, 9.687, 20.335], [7.527, 6.203, 23.878], [8.696, 0.761, 18.272], [2.952, 8.29, 17.953], [4.476, 2.978, 18.3], [3.956, 0.407, 13.867], [4.755, 2.639, 16.272], [9.949, 9.578, 18.604], [1.907, 4.296, 19.83], [3.642, 6.203, 22.404], [6.228, 0.95, 23.506], [5.084, 9.7, 23.931], [7.523, 2.699, 23.876], [2.125, 8.011, 19.798], [3.486, 0.994, 15.942], [10.336, 6.198, 23.929], [2.225, 4.45, 21.921], [5.099, 3.982, 13.589], [8.892, 2.697, 22.405], [8.893, 6.198, 22.404], [5.082, 2.704, 23.932], [6.021, 2.097, 19.062], [3.438, 2.787, 20.177], [6.225, 9.682, 19.44], [10.003, 4.446, 22.12], [8.66, 2.504, 20.21], [3.643, 2.702, 22.404], [7.475, 0.95, 21.92], [3.498, 0.988, 18.118], [6.228, 4.452, 23.508], [9.933, 2.473, 18.68], [7.473, 4.452, 21.921], [8.521, 8.153, 18.251], [2.225, 0.952, 21.919], [10.004, 7.949, 22.117], [7.407, 7.992, 19.918], [7.352, 4.356, 15.353], [0.49, 7.545, 18.785], [7.392, 0.937, 19.811], [10.582, 4.527, 18.766], [4.754, 7.952, 22.117], [10.335, 9.698, 23.931], [2.117, 0.901, 19.752], [5.198, 4.897, 17.669], [5.299, 4.579, 15.482], [10.263, 6.208, 16.455], [1.312, 4.261, 16.129], [2.616, 3.934, 18.017], [1.952, 2.199, 15.587], [9.178, 6.424, 13.548], [1.539, 7.933, 16.094], [10.409, 4.125, 14.212], [8.104, 6.594, 15.388], [3.172, 5.084, 13.118], [5.244, 2.006, 13.089], [3.296, 8.373, 14.26], [8.683, 2.874, 14.758], [4.954, 10.122, 16.489], [1.567, 10.171, 12.838], [8.754, 6.432, 20.265], [5.287, 8.424, 15.229], [7.33, 9.018, 14.819], [0.9, 2.502, 20.089], [1.388, 6.233, 13.944], [0.353, 0.711, 15.958], [2.144, 10.065, 15.781]]}, "notes_on_the_results": {"known_limit": "Where our DFT code holds a lanthanide's 4f shell in the core, it uses pslibrary's PAW files with an added f projector. That projector was set by agreement with VASP, so a repeat in VASP isn't wholly independent. "}, "run_times": ["melt and quench of 2 cells with the learned potential PET-MAD, 64 runs (164 atoms): 3,252 to 5,712 s each on 4 vCPUs (AMD EPYC, Intel Xeon).", "r²SCAN relaxation in VASP, 128 runs (164 atoms): 1,380 to 11,804 s each on 16 vCPUs (AMD EPYC, Intel Xeon).", "HSE06 single point in VASP, 4 runs (164 atoms): 1,364 to 2,276 s each on 16 vCPUs (AMD EPYC)."]}